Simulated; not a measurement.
{"material": "amorphous SiO₂/largely crystalline HfO₂ with an oxide layer of 75% Dy and 25% Lu", "family": "dipole layers between amorphous silica and largely crystalline hafnia", "design": {"dopant": "Dy", "codopant": "Lu", "share": 25}, "added_cations_1e14_per_cm2": {"Dy": 5.44, "Lu": 1.81}, "method": "Learned potentials made this structure. NEP89 quenched the two films, and PET-MAD relaxed them, and then, with every mass set to 25 u, melted the middle of the stack at 5000 K, held it at 3200 K for 4.5 ps, cooled it to 1400 K in 9 ps and then to 100 K, and relaxed it. r²SCAN in our DFT code at 500 eV (PAW, Γ point, dipole correction) then relaxed it for up to 12 steps, towards 0.12 eV/Å. Atoms tagged 0 stayed where the potentials put them, and those tagged 2 moved as one body. The undoped stacks' and crystalline oxides' values were calculated beforehand in our DFT code, with the same PAW files. A threshold shift is the vacuum step of a blank, which is the same stack with a layer of HfO₂, less this stack's. The learned potential is poor for open 4f shells, so it melted Y in place of Dy, and only the DFT relaxation tells the two apart. There Dy is trivalent, with its 4f electrons held in the core, so their levels are left out of the gap.", "check_against_measurements": "This method missed its check: for six elements, differences between mean shifts were 0.32 V off, where 0.25 was allowed and predicting no change gives 0.44. That supports a large change's direction, and not its size. The other quantities are unchecked. Measured with Dy alone, in other stacks: about −0.25 V from a 1 nm cap, of which an unknown share reached the interface (Van Elshocht et al., Journal of Vacuum Science and Technology B 27, 209, 2009). No measured shift was compared for Lu.", "limits": "There is no silicon channel, gate metal or fixed charge, and the layer was put at the interface by hand. The potentials have no explicit long-range electrostatics. PET-MAD's energies favour large dipoles more than r²SCAN's do, so it probably exaggerates differences between layers. The slab's free faces can set its gap. The melt's height is fixed by an assumed volume for each oxide, which the added thickness mostly repeats.", "note": "This is one small glass. Its step scatters from glass to glass by 0.6 to 1.2 V, depending on the layer, so only the mean of many is a prediction. A state's shares are as our DFT code divides it among the atoms, and another division would give other shares.", "caution": "Some of these results are doubtful; see the notes after them.", "zero_of_the_shifts": "The blank only adds HfO₂ to HfO₂, which should shift nothing, yet its vacuum step lies 0.26 ± 0.05 V from that of the stack with no layer, for an unknown cause. So the zero of these shifts is unsure by about that much, and those from the blank were mostly more negative than the measured ones.", "threshold_shift_of_all_cells_V": {"mean": -0.38, "standard_error": 0.07, "cells": 128, "mean_from_the_stack_with_no_layer": -0.116}, "r2SCAN": {"vacuum_step_hafnia_less_silica_eV": -0.626, "slab_gap_eV": 4.152, "highest_filled_state_shares": {"O": 0.95, "Si": 0.0, "Hf": 0.04, "Dy": 0.01, "Lu": 0.0}, "lowest_empty_state_shares": {"O": 0.52, "Si": 0.02, "Hf": 0.28, "Dy": 0.09, "Lu": 0.09}, "threshold_shift_V": 0.172, "largest_force_left_eV_per_angstrom": 0.103, "dopants": {"Dy": {"effective_coordination_number": 5.02, "oxygen_bond_angstrom": 2.245, "share_of_its_oxygens_on_Si": 0.56, "share_of_its_oxygens_on_Hf": 0.52}, "Lu": {"effective_coordination_number": 4.71, "oxygen_bond_angstrom": 2.188, "share_of_its_oxygens_on_Si": 0.4, "share_of_its_oxygens_on_Hf": 0.6}}, "Si_O_Si_bridges": 39, "oxygens_on_one_Si": 19, "O_O_bonds": 0}, "structure_from_the_learned_potentials": {"cell_angstrom": [10.5, 10.5, 29.0], "elements": "O O Si Si Si O O O Si O O Si O O Si O Si O Si Si O O O O O Si O Si O O O O Si O Si Si O O Si O O O O Si O O O O O O Si O O Si O O O O O O Si O Si O Si Si O O O Si Si O O O O O O O Hf O O Hf O Hf O Hf Hf O Hf O Hf Hf O O Hf O O O Hf O O O O O O Hf O O Hf O O Hf O O Hf O Hf O Hf O Hf Hf Hf O Hf O Hf O O O Hf O O O O O O O O O Hf O O Hf Dy O Dy Dy Dy O Dy Dy O O O O O O O O Lu Lu O O", "tags": "11100011100110011011101000011110000000100010011110101111001111101011100022111121112122111221121122212221122111211111211112212211121212112211111211111111111111111111", "positions_angstrom": [[6.603, 0.3, 13.393], [8.85, 10.212, 10.95], [0.984, 6.587, 10.904], [5.177, 0.056, 6.783], [10.236, 8.836, 7.169], [8.065, 0.122, 8.482], [1.578, 1.92, 12.94], [10.483, 1.178, 9.483], [5.338, 3.83, 12.105], [1.141, 4.42, 7.563], [4.697, 5.555, 5.603], [0.069, 5.265, 13.534], [5.322, 5.18, 13.013], [2.021, 5.082, 5.198], [1.091, 3.98, 5.996], [1.767, 9.896, 10.05], [5.277, 10.414, 12.544], [6.965, 6.523, 6.746], [9.394, 10.416, 9.452], [4.894, 4.979, 9.411], [0.938, 6.024, 9.386], [5.476, 10.496, 8.346], [8.088, 6.661, 9.198], [4.266, 1.364, 6.384], [8.49, 2.088, 6.754], [3.159, 6.142, 5.728], [2.283, 10.496, 5.413], [5.48, 9.776, 9.774], [10.321, 7.628, 11.156], [10.033, 3.752, 13.787], [5.539, 6.332, 10.033], [9.384, 10.019, 6.373], [2.674, 8.983, 5.926], [4.204, 9.258, 6.504], [2.622, 1.268, 6.396], [8.585, 3.684, 6.41], [8.774, 4.814, 7.59], [2.877, 6.382, 7.316], [1.614, 0.895, 9.488], [6.706, 0.15, 6.177], [2.934, 7.616, 5.045], [1.292, 8.655, 6.758], [7.096, 2.348, 15.311], [8.154, 0.487, 6.904], [1.854, 2.555, 5.818], [6.547, 8.624, 9.544], [3.279, 4.905, 9.31], [9.268, 0.746, 13.502], [5.299, 3.857, 10.481], [9.471, 7.399, 6.976], [2.908, 1.974, 12.077], [7.084, 4.106, 5.819], [7.312, 7.426, 11.739], [6.495, 3.404, 16.322], [5.991, 0.222, 11.036], [9.51, 6.495, 13.798], [10.009, 3.853, 5.564], [5.543, 4.683, 7.966], [4.882, 8.984, 13.137], [0.849, 5.428, 12.081], [6.911, 7.2, 10.173], [0.167, 8.451, 14.981], [2.611, 8.949, 11.061], [2.164, 1.002, 7.956], [9.312, 7.484, 15.382], [2.068, 5.464, 8.379], [1.25, 5.549, 14.656], [2.495, 1.861, 10.492], [3.747, 3.35, 12.499], [8.352, 6.4, 7.609], [6.032, 5.204, 6.493], [10.206, 9.215, 8.75], [9.507, 3.338, 22.311], [2.002, 10.199, 21.692], [0.851, 8.702, 19.406], [5.688, 8.888, 18.896], [6.988, 0.191, 17.181], [5.065, 6.113, 18.497], [3.444, 8.599, 22.14], [9.937, 1.898, 20.176], [6.949, 2.123, 21.7], [0.402, 9.66, 16.829], [10.086, 8.683, 23.955], [6.08, 3.792, 21.088], [2.032, 1.604, 23.617], [3.213, 1.562, 21.954], [7.81, 9.217, 18.408], [5.114, 5.696, 21.16], [0.241, 1.888, 14.375], [4.261, 3.381, 22.107], [8.819, 1.42, 22.106], [2.442, 1.664, 16.825], [7.606, 4.663, 19.991], [6.943, 4.755, 22.851], [6.132, 10.298, 21.005], [4.124, 0.645, 17.215], [9.898, 7.033, 22.07], [7.345, 7.746, 23.882], [6.069, 6.619, 22.93], [9.041, 8.629, 16.74], [10.012, 10.174, 21.816], [1.637, 3.555, 21.817], [2.113, 8.65, 23.771], [7.761, 8.956, 20.416], [2.262, 8.765, 16.821], [0.759, 6.925, 23.53], [1.856, 6.814, 21.832], [9.882, 3.92, 17.933], [6.107, 7.128, 19.884], [2.635, 5.033, 20.022], [2.025, 5.03, 23.84], [0.909, 4.867, 16.648], [2.012, 3.296, 18.137], [6.952, 4.968, 16.294], [5.589, 1.513, 18.354], [7.185, 0.798, 19.491], [8.852, 5.242, 22.072], [3.255, 8.05, 20.192], [1.245, 6.827, 19.874], [3.996, 7.01, 14.566], [8.158, 5.166, 17.949], [3.156, 5.175, 22.131], [0.644, 3.387, 23.511], [7.704, 7.052, 18.521], [8.515, 8.542, 22.477], [10.028, 1.422, 23.799], [0.666, 0.119, 20.049], [10.397, 5.219, 20.396], [9.598, 10.253, 18.582], [7.512, 10.336, 22.475], [3.852, 4.635, 18.299], [10.048, 5.213, 23.852], [3.018, 5.039, 16.506], [5.529, 8.39, 21.693], [7.538, 6.806, 21.496], [1.502, 0.49, 18.112], [4.074, 6.766, 23.192], [4.44, 0.023, 22.378], [7.183, 3.067, 17.829], [1.281, 6.162, 18.059], [0.932, 3.512, 19.876], [4.543, 0.607, 19.86], [2.004, 1.703, 20.314], [0.82, 10.272, 23.405], [7.814, 0.234, 15.217], [2.439, 7.332, 10.921], [9.194, 8.563, 12.535], [3.404, 5.02, 14.4], [2.613, 8.71, 14.562], [1.407, 3.026, 15.667], [6.016, 7.187, 13.623], [8.912, 1.796, 18.131], [1.635, 0.416, 15.399], [4.993, 3.247, 19.382], [7.927, 8.166, 14.579], [3.981, 0.86, 12.57], [4.12, 9.223, 10.447], [9.767, 0.977, 16.173], [6.584, 2.917, 12.415], [4.898, 3.176, 16.736], [3.545, 9.343, 18.478], [7.841, 1.353, 12.046], [9.525, 6.115, 16.376], [2.136, 9.275, 12.555]]}, "structure_after_r2SCAN": {"cell_angstrom": [10.5, 10.5, 29.0], "elements": "O O Si Si Si O O O Si O O Si O O Si O Si O Si Si O O O O O Si O Si O O O O Si O Si Si O O Si O O O O Si O O O O O O Si O O Si O O O O O O Si O Si O Si Si O O O Si Si O O O O O O O Hf O O Hf O Hf O Hf Hf O Hf O Hf Hf O O Hf O O O Hf O O O O O O Hf O O Hf O O Hf O O Hf O Hf O Hf O Hf Hf Hf O Hf O Hf O O O Hf O O O O O O O O O Hf O O Hf Dy O Dy Dy Dy O Dy Dy O O O O O O O O Lu Lu O O", "tags": "11100011100110011011101000011110000000100010011110101111001111101011100022111121112122111221121122212221122111211111211112212211121212112211111211111111111111111111", "positions_angstrom": [[6.801, 0.257, 13.33], [8.851, 10.195, 10.921], [1.017, 6.608, 10.879], [5.177, 0.056, 6.783], [10.236, 8.836, 7.169], [8.065, 0.122, 8.482], [1.672, 1.912, 12.834], [10.549, 1.138, 9.543], [5.416, 3.818, 12.041], [1.141, 4.42, 7.563], [4.697, 5.555, 5.603], [0.158, 5.303, 13.485], [5.429, 5.162, 12.947], [2.021, 5.082, 5.198], [1.091, 3.98, 5.996], [1.86, 9.786, 9.931], [5.422, 10.404, 12.55], [6.965, 6.523, 6.746], [9.412, 10.42, 9.439], [4.893, 4.992, 9.402], [0.953, 6.097, 9.344], [5.476, 10.496, 8.346], [8.09, 6.625, 9.199], [4.266, 1.364, 6.384], [8.49, 2.088, 6.754], [3.159, 6.142, 5.728], [2.283, 10.496, 5.413], [5.531, 9.765, 9.765], [10.41, 7.698, 11.142], [10.138, 3.794, 13.789], [5.524, 6.356, 10.014], [9.384, 10.019, 6.373], [2.674, 8.983, 5.926], [4.204, 9.258, 6.504], [2.622, 1.268, 6.396], [8.585, 3.684, 6.41], [8.774, 4.814, 7.59], [2.877, 6.382, 7.316], [1.683, 0.82, 9.492], [6.706, 0.15, 6.177], [2.934, 7.616, 5.045], [1.292, 8.655, 6.758], [7.323, 2.355, 15.169], [8.154, 0.487, 6.904], [1.854, 2.555, 5.818], [6.604, 8.62, 9.509], [3.275, 4.894, 9.31], [9.453, 0.768, 13.423], [5.361, 3.856, 10.424], [9.471, 7.399, 6.976], [3.043, 1.916, 12.046], [7.084, 4.106, 5.819], [7.347, 7.413, 11.719], [6.716, 3.457, 16.133], [6.045, 0.214, 11.012], [9.616, 6.544, 13.751], [10.009, 3.853, 5.564], [5.543, 4.683, 7.966], [5.024, 8.981, 13.168], [0.843, 5.406, 11.991], [6.917, 7.193, 10.161], [0.36, 8.488, 14.884], [2.69, 8.909, 11.015], [2.164, 1.002, 7.956], [9.493, 7.546, 15.3], [2.068, 5.464, 8.379], [1.385, 5.618, 14.545], [2.656, 1.724, 10.465], [3.837, 3.328, 12.428], [8.352, 6.4, 7.609], [6.032, 5.204, 6.493], [10.206, 9.215, 8.75], [9.78, 3.43, 22.152], [2.274, 10.291, 21.533], [1.223, 8.814, 19.212], [5.94, 8.979, 18.738], [7.241, 0.286, 17.105], [5.326, 6.169, 18.324], [3.717, 8.691, 21.982], [10.199, 1.99, 20.025], [7.216, 2.22, 21.595], [0.647, 9.736, 16.72], [10.359, 8.774, 23.797], [6.356, 3.873, 20.946], [2.305, 1.696, 23.458], [3.486, 1.654, 21.795], [8.058, 9.276, 18.292], [5.381, 5.778, 21.012], [0.409, 1.934, 14.317], [4.534, 3.473, 21.948], [9.092, 1.512, 21.948], [2.701, 1.746, 16.66], [7.878, 4.711, 19.832], [7.216, 4.847, 22.693], [6.394, 10.403, 20.879], [4.365, 0.703, 17.083], [10.171, 7.124, 21.911], [7.618, 7.837, 23.723], [6.342, 6.711, 22.772], [9.259, 8.719, 16.63], [10.285, 10.266, 21.657], [1.91, 3.646, 21.659], [2.386, 8.742, 23.612], [8.021, 9.049, 20.274], [2.507, 8.853, 16.681], [1.031, 7.017, 23.372], [2.128, 6.906, 21.673], [10.105, 3.98, 17.79], [6.322, 7.212, 19.733], [2.9, 5.132, 19.848], [2.297, 5.122, 23.681], [1.114, 4.914, 16.544], [2.234, 3.37, 17.977], [7.153, 5.027, 16.073], [5.829, 1.586, 18.217], [7.436, 0.932, 19.387], [9.125, 5.334, 21.913], [3.578, 8.087, 20.04], [1.529, 6.907, 19.712], [4.116, 6.963, 14.46], [8.357, 5.236, 17.776], [3.428, 5.267, 21.973], [0.917, 3.479, 23.353], [7.918, 7.115, 18.377], [8.787, 8.634, 22.318], [10.301, 1.514, 23.64], [0.943, 0.215, 19.895], [10.667, 5.317, 20.246], [9.849, 10.313, 18.479], [7.784, 10.427, 22.316], [4.111, 4.691, 18.148], [10.321, 5.305, 23.693], [3.228, 5.106, 16.389], [5.802, 8.482, 21.535], [7.798, 6.897, 21.324], [1.724, 0.616, 17.96], [4.347, 6.858, 23.033], [4.713, 0.115, 22.22], [7.404, 3.16, 17.645], [1.492, 6.248, 17.902], [1.176, 3.595, 19.729], [4.784, 0.701, 19.728], [2.263, 1.804, 20.163], [1.093, 10.364, 23.246], [8.043, 0.229, 15.142], [2.503, 7.286, 10.955], [9.214, 8.601, 12.492], [3.498, 4.966, 14.289], [2.787, 8.677, 14.447], [1.715, 3.115, 15.468], [6.144, 7.138, 13.647], [9.123, 1.863, 18.026], [1.832, 0.488, 15.298], [5.26, 3.326, 19.231], [8.079, 8.228, 14.541], [4.135, 0.868, 12.65], [4.207, 9.155, 10.444], [9.977, 1.046, 16.082], [6.644, 2.889, 12.354], [5.116, 3.228, 16.562], [3.784, 9.41, 18.334], [7.994, 1.403, 12.018], [9.7, 6.187, 16.299], [2.256, 9.346, 12.481]]}, "notes_on_the_results": {"known_limit": "Where our DFT code holds a lanthanide's 4f shell in the core, it uses pslibrary's PAW files with an added f projector. That projector was set by agreement with VASP, so a repeat in VASP isn't wholly independent. "}, "run_times": ["melt and quench of 2 cells with the learned potential PET-MAD, 64 runs (164 atoms): 1,991 to 6,834 s each on 4 vCPUs (AMD EPYC, Intel Xeon).", "r²SCAN relaxation in our DFT code, 128 runs (164 atoms): 151 to 884 s each on 16 vCPUs (AMD EPYC, Intel Xeon).", "HSE06 single point in our DFT code, 4 runs (164 atoms): 485 to 964 s each on 16 vCPUs (AMD EPYC, Intel Xeon)."]}